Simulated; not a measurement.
{"formula": "Na2AuSbCl6", "space_group": "P1", "property": "orbital make-up of the electronic states", "method": {"name": "r²SCAN+rVV10, with Löwdin's projections of the states", "program": "our DFT code", "known_error": "In our tests on 61 crystals, our DFT code and VASP agreed within 0.05 eV on a centre and 1 point on a share nine times in ten, but another choice of orbitals often changes a share by 10 to 60% of itself, and typically moves a centre by 0.1 eV, or by 0.3 for an early metal's d and 0.7 for a metal's p."}, "notes": ["Our DFT code projects the states on free atoms' orbitals, made orthogonal by Löwdin's method, and our own script averages over energy, so counts and shares are approximate.", "A shell's centre is the mean energy of the middle 80% of its filled states, over all its element's atoms, and its marks are the means around their 10% and 90% points. Its count includes its share of the bonds, so a formally empty shell has one too.", "Energies are from the valence-band top, and states are counted down to −12 eV, or −17 for Sb 5s, Sb 5p and Cl 3p. A shell may have gaps between its marks, so its centre is a mean and needn't be a level. Weight in a distant band can pull a mark far out, and the centre too.", "The shares of the highest filled and the lowest empty state are means over any states that are degenerate with them. Those within 0.3 eV can differ, since a flatter band nearby can outweigh that state.", "The rest of the states lies in shells that aren't named, such as most elements' outer s, or in no orbital, as between the atoms. Most metals' empty p shells aren't projected on, so their neighbours' counts and shares take in part of that weight.", "These states are calculated without spin–orbit coupling, which would split Au 5d and Sb 5p.", "The remaining notes are on the crystal's structure and ground state.", "In our tests on compounds of Rh, Ir, Pd, Pt or Au with oxygen or a halogen, the gap in r²SCAN+rVV10 was typically 30 to 50% narrower than HSE06's, which may itself be too wide.", "With spin–orbit coupling a gap in r²SCAN+rVV10 is usually too narrow, so it needn't be nearer the real one than the gap without."], "structure": {"cell": {"a": 6.779, "b": 6.949, "c": 7.496, "alpha": 116.33, "beta": 88.87, "gamma": 120.83}, "sites": [["Na", "1a", 0, 0, 0], ["Na", "1a", 0.4943, 0.0282, 0.5429], ["Au", "1a", 0.608, 0.3977, 0.2826], ["Sb", "1a", 0.2042, 0.3932, 0.5858], ["Cl", "1a", 0.0908, 0.9218, 0.3314], ["Cl", "1a", 0.289, 0.8617, 0.809], ["Cl", "1a", 0.3847, 0.5475, 0.2557], ["Cl", "1a", 0.5654, 0.5063, 0.8025], ["Cl", "1a", 0.7737, 0.1846, 0.2922], ["Cl", "1a", 0.9379, 0.2326, 0.7874]], "relaxed_in": "r²SCAN+rVV10", "starting_structure": "a calculated one from the Alexandria database"}, "values": {"filled_shells": {"Au 5d": {"electrons_per_atom": 9.6, "centre_eV": -1.74, "lower_mark_eV": -4.1, "upper_mark_eV": -0.5}, "Sb 5s": {"electrons_per_atom": 1.9, "centre_eV": -7.29, "lower_mark_eV": -12.2, "upper_mark_eV": -0.3}, "Sb 5p": {"electrons_per_atom": 2.0, "centre_eV": null, "lower_mark_eV": null, "upper_mark_eV": -2.7}, "Cl 3p": {"electrons_per_atom": 5.5, "centre_eV": -2.58, "lower_mark_eV": -4.5, "upper_mark_eV": -1.0}}, "shares_within_0.3_eV_of_the_valence_band_top_percent": {"Cl 3p": 57, "Au 5d": 23, "Sb 5s": 11, "Sb 5p": 1, "the rest": 7}, "shares_within_0.3_eV_of_the_conduction_band_bottom_percent": {"Sb 5p": 55, "Cl 3p": 26, "Au 5d": 3, "the rest": 16}, "shares_of_the_highest_filled_state_percent": {"Cl 3p": 56, "Au 5d": 24, "Sb 5s": 10, "Sb 5p": 1, "the rest": 9}, "shares_of_the_lowest_empty_state_percent": {"Sb 5p": 60, "Cl 3p": 22, "Au 5d": 1, "the rest": 17}}, "ground_state": {"method": "r²SCAN+rVV10", "program": "our DFT code", "energy_above_hull_meV_per_atom": 68, "magnetic_order": "none"}, "notes_on_the_results": {"notes": ["Part of Sb 5p lies far down, among the s bands, which pull its lower mark down to −14.8 eV, and can pull its centre too, which comes out at −5.25 eV, so neither is given as a value."]}, "run_times": {"this_property": ["Our DFT code, r²SCAN+rVV10 single point with density of states (10 atoms, 100 k-points, 990-point k-mesh for the density of states): 2.1 min on 16 vCPUs (Intel Xeon)."]}}